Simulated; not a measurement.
{"formula": "Na3Y2NpSe6", "space_group": "C2/m", "property": "band gap", "method": {"name": "HSE06, without phonons or spin–orbit coupling", "program": "dft", "known_error": "We have no test on such magnets, and in our tests on four magnetic dioxides of actinides HSE06 missed the measured gap by 0.3 eV on average."}, "notes": ["Whether the gap is direct is judged in the zone of the magnetic cell, which is twice as large as the crystal's primitive cell and folds its bands.", "Spin–orbit coupling, which is left out, splits a partly filled f shell, and may change this gap markedly.", "The remaining notes are on the crystal's structure and ground state.", "A partly filled 5f shell has several states in r²SCAN, and a calculation can end in one that is up to 0.1 eV per atom above the lowest, with another gap and another ranking of the magnetic orders.", "The ground state's moments on neptunium are the spins alone, without the orbital moments that spin–orbit coupling brings. The real moments on neptunium, and their order, may be quite different, or they may vanish.", "r²SCAN puts the filled 5f levels of neptunium too high and the empty ones too low, so the real gap may be much wider than r²SCAN's.", "r²SCAN+rVV10 can choose the wrong magnetic order, or give one to a crystal that really has none."], "caution": "The crystal's structure or ground state is in some doubt; see the notes after the results.", "values": {"band_gap_eV": 2.03, "gap_type": "indirect", "least_direct_gap_eV": 2.14, "band_gap_with_spin_orbit_eV": null}, "structure": {"cell": {"a": 7.203, "b": 12.478, "c": 7.259, "beta": 109.33}, "sites": [["Na", "2a", 0, 0, 0], ["Na", "4g", 0, 0.3344, 0], ["Y", "4h", 0, 0.1668, 0.5], ["Np", "2d", 0, 0.5, 0.5], ["Se", "4i", 0.2382, 0, 0.7349], ["Se", "8j", 0.2483, 0.33, 0.7346]], "relaxed_in": "r²SCAN+rVV10", "starting_structure": "a calculated one from the Alexandria database"}, "ground_state": {"method": "r²SCAN+rVV10", "program": "dft", "energy_above_hull_meV_per_atom": 3, "band_gap_eV": 1.24, "band_gap_with_spin_orbit_eV": 1.02, "magnetic_order": "antiferromagnetic"}, "notes_on_the_results": {"notes": ["HSE06 with spin–orbit coupling isn't set up here for magnets. The change that the coupling makes in r²SCAN+rVV10 would leave a gap of 1.81 eV, but what it does to this partly filled shell there needn't hold in HSE06.", "The remaining notes are on the crystal's structure and ground state.", "The ground state's band edges weren't searched for again with spin–orbit coupling, so its gap with that may be too wide."]}, "run_times": {"this_property": ["HSE06 single point with band energies, 2 runs (24 atoms, 12 k-points, bands at 5 k-points, spin-polarised): 12 to 22 min each on 32 vCPUs (Intel Xeon).", "PBEsol+U single point, 2 runs (24 atoms, 4 k-points, spin-polarised): 19 to 83 s each on 4 vCPUs (Intel Xeon).", "PBEsol+U single point (24 atoms, 4 k-points, spin-polarised): 62 s on 16 vCPUs (Intel Xeon).", "PBEsol+U search for the lowest filling of the orbitals (24 atoms, 4 k-points, spin-polarised, light settings): 3.1 min on 4 vCPUs (Intel Xeon).", "Together these used 19 vCPU-hours."]}}